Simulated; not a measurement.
{"formula": "RaHgF4", "space_group": "C2/c", "property": "spin–orbit splittings at the band edges", "method": {"name": "r²SCAN with spin–orbit coupling", "program": "dft", "known_error": "In our tests on 11 semiconductors with no atom heavier than tellurium, r²SCAN's split-off energies were typically 5% under the measured ones (in Carrier and Wei, arXiv:cond-mat/0403409), while its gaps are usually too narrow, and its spin splittings have had only one test against measurement (Sakano et al., arXiv:1205.3005)."}, "notes": ["The bands, and so the gap, were made self-consistent with spin–orbit coupling, with no atom moved.", "The crystal has an inversion, which with time reversal keeps every level twofold, so no band's spins are split.", "Coordinates of k are in the reciprocal axes of the conventional cell.", "The remaining notes are on the crystal's structure and ground state.", "Nearly all the compounds of Ra from which the hull is built are copies of like elements' compounds, so a missing competing phase is likelier than usual.", "The gap of a halide in r²SCAN is typically 25 to 35% too narrow, by our tests.", "With spin–orbit coupling a gap in r²SCAN is usually too narrow, so it needn't be nearer the real one than the gap without."], "caution": "The crystal's structure or ground state is in some doubt; see the notes after the results.", "values": {"r²SCAN_gap_without_the_coupling_eV": 3.07, "r²SCAN_gap_with_the_coupling_eV": 2.96, "valence_top_at": "near k = (0.63, 0, −0.14)", "conduction_bottom_at": "Γ", "valence_spin_splitting_meV": 0, "valence_spin_splitting_coefficient_α_eV_Å": 0, "conduction_spin_splitting_meV": 0, "conduction_spin_splitting_coefficient_α_eV_Å": 0}, "structure": {"cell": {"a": 12.828, "b": 6.213, "c": 6.31, "beta": 114.18}, "sites": [["Ra", "4e", 0, 0.2289, 0.25], ["Hg", "4c", 0.25, 0.25, 0], ["F", "8f", 0.1088, 0.4211, -0.0004], ["F", "8f", 0.1473, 0.0336, 0.6481]], "relaxed_in": "r²SCAN", "starting_structure": "a guess, made by putting other elements into another crystal's structure, with its cell estimated from like compounds, by learned potentials and a fit to DFT's volumes"}, "ground_state": {"method": "r²SCAN", "program": "dft", "energy_above_hull_meV_per_atom": 24, "magnetic_order": "none"}, "notes_on_the_results": {"notes": ["Without the coupling, neither edge is a threefold level that lies clear of the other bands, so no split-off energy is given.", "The remaining notes are on the crystal's structure and ground state.", "The crystal's relaxation moved far from the starting structure.", "Another structure of this formula, one built by analogy with a form of BaZnF₄, in space group Cmc2_1, lies 16 meV per atom below the crystal."]}, "run_times": {"this_property": ["r²SCAN+SOC single point with band energies (12 atoms, 48 k-points, with a search for the band edges over many further k-points): 3.2 min on 16 vCPUs (Intel Xeon)."]}}